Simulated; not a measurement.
{"formula": "Ce3ThO8", "space_group": "Pm-3m", "property": "refractive index and optical absorption", "method": {"name": "r²SCAN by independent particles, moved to HSE06's gap, without excitons, local fields, phonons or spin–orbit coupling", "program": "dft", "known_error": "In our tests on 54 crystals with direct gaps over 1.2 eV, it missed the refractive index measured below the gap by 3% on average, while Abbe numbers were about a quarter too high, and absorption near the edge was often only half the measured."}, "notes": ["r²SCAN misplaces the f levels of Ce, so the transitions from or to them are unreliable.", "The onsets share the error of HSE06's gap. In our three tests on gaps that end in an empty f level, HSE06 without spin–orbit coupling lay 0 to 1.1 eV above the measured optical gap.", "The remaining notes are on the crystal's structure and ground state.", "The gap in r²SCAN is typically 20 to 30% too narrow, by our tests.", "With spin–orbit coupling a gap in r²SCAN is usually too narrow, so it needn't be nearer the real one than the gap without."], "caution": "Some of these results are doubtful; see the notes after them.", "structure": {"cell": {"a": 5.481}, "sites": [["Ce", "3c", 0, 0.5, 0.5], ["Th", "1a", 0, 0, 0], ["O", "8g", 0.2523, 0.2523, 0.2523]], "relaxed_in": "r²SCAN", "starting_structure": "a calculated one from the Alexandria database"}, "values": {"refractive_index_at_long_wavelengths": 2.32, "electronic_permittivity": 5.38, "refractive_index_at_589_nm": 2.44, "abbe_number": 14, "onset_of_direct_absorption_at_1_per_μm_eV": 3.64, "onset_above_band_gap_eV": 0.34, "onset_of_direct_absorption_at_10_per_μm_eV": 3.77, "direct_absorption_at_589_nm_per_μm": 0, "efficiency_of_an_ideal_solar_cell_0.5_μm_thick_by_direct_absorption_percent": 0.8}, "ground_state": {"method": "r²SCAN", "program": "dft", "energy_above_hull_meV_per_atom": 7, "magnetic_order": "none"}, "notes_on_the_results": {"notes": ["Every transition is moved up by 1.34 eV, which makes the least direct gap 3.37 eV, as in HSE06. The band gap in HSE06 is 3.30 eV, and without phonons nothing is absorbed between the two.", "The transition across r²SCAN's least direct gap, at M, is forbidden or nearly so: its Kane energy 2|p|²/m is under 0.01 eV. The first transition at that point whose mean Kane energy is 1 eV or more lies 2.35 eV higher.", "Up to 10 eV, the mean ε₂, smoothed by 0.1 eV, has peaks of 9.6 at 4.1 eV, 4.0 at 5.6 eV and 3.5 at 8.5 eV.", "Spin–orbit coupling, which is left out, narrows the least direct gap by 0.11 eV, and may move the onsets by as much."]}, "run_times": {"this_property": ["HSE06 single point with band energies (12 atoms, 54 k-points, bands at 2 k-points): 30 s on 16 vCPUs (AMD EPYC).", "r²SCAN single point with independent-particle optics (12 atoms, 5×5×5 k-mesh, 132 bands, k·p interpolation between the k-points): 30 s on 4 vCPUs (AMD EPYC).", "r²SCAN single point with independent-particle optics (12 atoms, 5×5×5 k-mesh, 1 k-point for the optics, 66 empty bands): 9 s on 4 vCPUs (AMD EPYC).", "Together these used 11 vCPU-minutes."]}}